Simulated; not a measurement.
{"series": "Ce on Ba's site in different crystals", "what_changes": "the host, in order of its band gap", "about": "These values are gathered from the members' own records, and the series may have further members that aren't given here. A pair of members is compared in the methods that have both. The methods disagree on it if two put it in opposite orders, each by more than any stated margin, and it's otherwise too close to tell if one is within that margin. Signs are counted likewise. A percentage is null where the mean size is within the margin. Agreement between methods doesn't show that they're right.", "quantities": [{"quantity": "formation energy from the elements at 0 K, with the Fermi level in mid-gap, in eV", "methods_and_checks": ["The guest comes from its element at 0 K, and any atom that it replaces returns to its own, so no compound limits their chemical potentials. The Fermi level is in the middle of HSE06's gap, and each method has its own lowest charge there. The elements have r²SCAN's structures and magnetic orders in each method, but for weak moments and moves worth under 0.05 eV, and any change that r²SCAN found in a larger supercell is added in each. Unless it's noted otherwise, the r²SCAN and rev-vdW-DF2 values are VASP's, shifted by our DFT code's difference from it on single points in r²SCAN. The HSE06 value comes from the same code and supercells as its levels, with no dispersion forces. The rev-vdW-DF2 value comes from single points in VASP on r²SCAN's structures and spins, at each charge within 0.5 eV of the lowest in r²SCAN. HSE06's and rev-vdW-DF2's formation energies haven't been checked against measurements."], "members": [{"member": "BaTiO3 (P4mm)", "note": "The host is probably unstable at 0 K.", "r²SCAN": -2.65, "rev-vdW-DF2": -2.17}, {"member": "BaTiO3 (R3m)", "note": "The charge in mid-gap is +1 in r²SCAN, +2 in rev-vdW-DF2.", "r²SCAN": -2.16, "rev-vdW-DF2": -1.64}], "agreement": {"margin": 0.1, "rev-vdW-DF2 against r²SCAN": {"on_each_member's_sign": {"agree": 2, "disagree": 0}, "on_each_pair's_order": {"agree": 1, "disagree": 0}, "mean_difference": 0.5, "mean_absolute_difference_as_percent_of_the_mean_size": 20.8, "mean_absolute_difference_in_changes_between_members_as_percent_of_their_mean_size": 8.2}}}]}